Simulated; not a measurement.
{"formula": "Zr2InN", "space_group": "R-3m", "property": "orbital make-up of the electronic states", "method": {"name": "r²SCAN, with Löwdin's projections of the states", "program": "our DFT code", "known_error": "In our tests on 61 crystals, our DFT code and VASP agreed within 0.05 eV on a centre and 1 point on a share nine times in ten, but another choice of orbitals often changes a share by 10 to 60% of itself, and typically moves a centre by 0.1 eV, or by 0.3 for an early metal's d and 0.7 for a metal's p."}, "notes": ["Our DFT code projects the states on free atoms' orbitals, made orthogonal by Löwdin's method, and our own script averages over energy, so counts and shares are approximate.", "A shell's centre is the mean energy of the middle 80% of its filled states, over all its element's atoms, and its marks are the means around their 10% and 90% points. Its count includes its share of the bonds, so a formally empty shell has one too.", "What a shell has below the lowest energy that is counted, as in the 2s bands of N, O and F, is left out, so its count can be short.", "Energies are from the Fermi level, and states are counted down to −12 eV, or −17 for In 5s. A shell may have gaps between its marks, so its centre is a mean and needn't be a level. Weight in a distant band can pull a mark far out, and the centre too.", "Densities of states are of both spins, and are converged to about 5%, except beside narrow peaks and in dips. Those at the Fermi level are averaged over about 0.1 eV, so beside a steep edge they take in its tail.", "The rest of the states lies in shells that aren't named, such as most elements' outer s, or in no orbital, as between the atoms. Most metals' empty p shells aren't projected on, so their neighbours' counts and shares take in part of that weight.", "These states are calculated without spin–orbit coupling, which would split In 5p."], "caution": "The crystal's structure or ground state is in some doubt; see the notes after the results.", "values": {"filled_shells": {"Zr 4d": {"electrons_per_atom": 2.8, "centre_eV": -2.8, "lower_mark_eV": -5.9, "upper_mark_eV": -0.4}, "In 5s": {"electrons_per_atom": 1.1, "centre_eV": -5.83, "lower_mark_eV": -8.5, "upper_mark_eV": -2.8}, "In 5p": {"electrons_per_atom": 2.2, "centre_eV": -2.86, "lower_mark_eV": -6.8, "upper_mark_eV": -1.1}, "N 2p": {"electrons_per_atom": 4.0, "centre_eV": -5.43, "lower_mark_eV": -6.3, "upper_mark_eV": -4.4}}, "states_at_the_fermi_level_per_eV_per_atom": 0.42, "mean_states_per_eV_per_atom_in_ranges_from_the_fermi_level": {"−1.5 to 0 eV": 0.41, "−0.3 to 0 eV": 0.47, "0 to 0.3 eV": 0.39, "0 to 1.5 eV": 0.6}, "shares_at_the_fermi_level_percent": {"Zr 4d": 81, "In 5p": 9, "N 2p": 4, "In 5s": 1, "the rest": 5}, "states_at_the_fermi_level_per_eV_per_atom_of_its_element": {"Zr 4d": 0.67, "In 5s": 0.018, "In 5p": 0.16, "N 2p": 0.061}}, "structure": {"cell": {"a": 3.283, "c": 22.471}, "sites": [["Zr", "6c", 0, 0, 0.2226], ["In", "3a", 0, 0, 0], ["N", "3b", 0, 0, 0.5]], "relaxed_in": "r²SCAN", "starting_structure": "a calculated one from the Alexandria database"}, "ground_state": {"method": "r²SCAN", "program": "our DFT code", "energy_above_hull_meV_per_atom": 37, "magnetic_order": "none"}, "notes_on_the_results": {"notes": ["Within 1.5 eV of the Fermi level the density of states, per eV and atom and averaged over about 0.1 eV, is highest (1.10) at the upper end of that range. Within 1.5 eV of the Fermi level it is lowest (0.24) at −0.50 eV.", "The remaining notes are on the crystal's structure and ground state.", "The crystal lies 37 meV per atom above another structure of this formula, one from the Materials Project in space group P6_3/mmc."]}, "run_times": {"this_property": ["Our DFT code, r²SCAN single point with density of states (4 atoms, 13×13×13 k-mesh, 23×23×23 k-mesh for the density of states): 15 s on 16 vCPUs (AMD EPYC)."]}}